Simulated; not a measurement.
{"material": "amorphous Ta₅₅Ba₁₉Ge₁₅Si₁₁ oxide", "family": "optical oxide films and glasses", "design": {"base": "Ta", "second": "Ge", "second_percent": 15, "third": "Ba", "third_percent": 19, "fourth": "Si", "fourth_percent": 11}, "nominal_atomic_percent": {"Ba": 6.16, "Ge": 4.86, "O": 67.59, "Si": 3.57, "Ta": 17.83}, "method": "One cell of this glass, which learned potentials quenched from the melt and DFT then relaxed. One cell's values scatter about the glass's. Springs kept the hot anions from pairing. So fast a quench leaves more disorder than a real glass has, and the composition may really crystallise or unmix. VASP then calculated the cells in r²SCAN+rVV10 at one k-point, without spin. A learned potential proposes how the ions follow a strain or a field, and directions in which it slides are pinned. That can leave one cell's modulus a fifth too high. The moduli are Voigt's averages, an upper bound. Neighbours are counted within 1.32 times the cation's usual distance to its three nearest anions, and their means are over the cations. The mean bond length averages each kind of bond's median. The formation energy is from the elements' crystals and molecules, with no correction. The electrons' responses are plain r²SCAN's. The spectrum is of independent electrons on a finer mesh, with the empty bands raised by HSE06's shift. Tauc's line is fitted where α is 30,000 to 200,000 per cm, and no gap is given where it ends well below the cells' lowest transitions. The index is at 633 nm, from ε∞ in a finite field, with that spectrum's dispersion.", "check_against_measurements": {"summary": "Against measurements on dense films and bulk glasses of oxides and oxynitrides, this method's mean error, and its root-mean-square error in a change, were: density 1% low and 5% (45 cases); Young's modulus 18% low and 21% (29 cases); index 1% high and 3% (34 cases); dielectric constant κ 3% low and 37% (76 cases); Tauc gap 13% low and 23% (31 cases, and 1 with no value). Over amorphous materials of all sorts, they were 1% high and 2% for 50 bond lengths, and 1% high and 13% for 53 coordination numbers. No formation energy or thermal conductivity was compared.", "properties": {"density": {"bar": "met", "least_change_taken_as_resolved": "12%"}, "Young's modulus": {"bar": "missed, with an error in a change of 21% (23% among films), against a bar of 11% and 64% for predicting no change", "least_change_taken_as_resolved": "26%"}, "refractive index": {"bar": "missed, with an error in a change of 4.1% among films, against a bar of 3.5% and 19% for predicting no change", "least_change_taken_as_resolved": "7%"}, "dielectric constant κ": {"bar": "missed, with an error in a change of 37% (45% among films), against a bar of 15% and 90% for predicting no change", "least_change_taken_as_resolved": "57%"}, "Tauc gap": {"bar": "missed, with an error in a change of 23%, against a bar of 9% and 39% for predicting no change", "least_change_taken_as_resolved": "26%"}, "mean bond length": {"bar": "missed, with an error in a change of 2.7% among films, against a bar of 2% and 22% for predicting no change", "least_change_taken_as_resolved": "4%"}, "mean coordination number": {"bar": "missed, with an error in a change of 13% (15% among films), against a bar of 10% and 69% for predicting no change", "least_change_taken_as_resolved": "17%"}}}, "atoms_in_the_cell": {"Ba": 6, "Ge": 5, "O": 69, "Si": 4, "Ta": 18}, "density_g_per_cm3": 6.089, "youngs_modulus_gpa": 74.03, "mean_coordination": 5.727, "mean_bond_length_angstrom": 2.137, "formation_energy_ev_per_atom": -2.912, "bulk_modulus_gpa": 60.308, "shear_modulus_gpa": 28.574, "failures": [], "structure_from_the_learned_potential": {"cubic_cell_side_angstrom": 11.599, "positions_angstrom": {"Ba": [[8.467, 1.283, 4.531], [4.158, 3.543, 4.563], [3.078, 9.605, 0.732], [4.092, 2.01, 0.277], [8.782, 5.431, 3.788], [0.326, 4.111, 10.434]], "Ge": [[5.47, 6.677, 1.864], [1.353, 5.864, 3.925], [5.734, 7.028, 5.012], [0.336, 11.013, 2.635], [1.922, 0.714, 9.536]], "O": [[4.944, 3.83, 9.961], [11.214, 5.719, 6.662], [5.565, 5.626, 5.992], [2.387, 9.54, 6.275], [11.271, 8.215, 6.039], [2.521, 3.089, 6.885], [10.031, 8.121, 0.795], [7.502, 6.708, 10.629], [0.87, 10.267, 4.308], [6.911, 5.512, 8.6], [2.596, 5.113, 2.849], [4.453, 8.237, 4.669], [8.492, 5.433, 6.523], [10.147, 10.481, 10.976], [8.421, 0.758, 0.552], [7.905, 9.464, 0.025], [5.18, 3.548, 7.294], [1.241, 4.163, 4.723], [6.911, 1.382, 9.294], [2.041, 0.077, 2.425], [1.248, 7.175, 8.048], [7.141, 3.559, 5.182], [7.664, 3.538, 10.68], [5.925, 10.214, 5.437], [0.514, 9.466, 1.729], [3.699, 8.188, 8.163], [5.694, 5.971, 3.463], [8.107, 2.963, 2.488], [11.323, 0.466, 1.306], [0.708, 1.396, 5.417], [1.644, 7.392, 2.711], [3.914, 7.076, 1.22], [10.285, 8.384, 3.534], [2.205, 7.243, 10.858], [7.146, 8.058, 4.605], [6.016, 5.418, 0.756], [7.152, 10.473, 7.89], [5.991, 8.362, 2.126], [5.617, 11.362, 0.41], [1.793, 0.259, 7.851], [7.145, 10.777, 2.867], [11.268, 6.034, 3.417], [9.806, 5.377, 9.057], [3.008, 0.301, 4.988], [2.352, 2.449, 9.698], [4.297, 10.546, 3.102], [2.86, 11.457, 10.666], [9.14, 5.173, 1.205], [0.399, 6.207, 0.83], [4.551, 10.693, 7.605], [1.771, 6.657, 5.468], [10.349, 2.713, 0.438], [8.273, 3.27, 7.984], [10.362, 11.141, 3.559], [9.441, 1.725, 9.815], [8.382, 7.897, 7.528], [4.372, 1.448, 8.546], [9.52, 8.178, 9.852], [2.773, 5.013, 8.8], [2.573, 4.44, 0.235], [8.784, 10.051, 5.504], [4.123, 1.607, 2.913], [11.504, 3.348, 7.9], [5.847, 8.04, 6.786], [11.236, 10.821, 6.435], [6.444, 1.206, 6.386], [0.29, 0.942, 10.176], [4.662, 6.553, 9.992], [10.281, 3.37, 5.675]], "Si": [[0.607, 7.021, 6.561], [9.453, 9.034, 11.215], [3.335, 0.311, 3.409], [8.086, 2.47, 9.447]], "Ta": [[11.371, 7.686, 2.117], [1.448, 11.225, 6.081], [9.973, 4.418, 7.243], [0.737, 3.069, 6.12], [2.811, 6.849, 9.163], [8.698, 3.496, 0.845], [5.825, 9.588, 3.648], [3.686, 3.239, 8.473], [10.417, 0.753, 11.302], [6.821, 4.351, 6.774], [10.606, 9.688, 4.955], [8.521, 6.753, 9.074], [7.275, 10.971, 0.947], [5.931, 0.478, 7.909], [2.275, 6.0, 1.1], [7.445, 9.199, 6.573], [5.996, 5.392, 10.37], [4.187, 9.19, 6.652]]}}, "structure_relaxed_by_dft": {"cubic_cell_side_angstrom": 11.557, "positions_angstrom": {"Ba": [[8.473, 1.302, 4.535], [4.15, 3.572, 4.554], [3.091, 9.592, 0.711], [4.034, 2.048, 0.318], [8.744, 5.417, 3.784], [0.304, 4.135, 10.414]], "Ge": [[5.491, 6.639, 1.86], [1.367, 5.824, 3.894], [5.696, 7.026, 5.017], [0.347, 10.96, 2.641], [1.939, 0.746, 9.497]], "O": [[4.911, 3.817, 9.933], [11.237, 5.615, 6.651], [5.538, 5.61, 5.993], [2.304, 9.426, 6.301], [11.202, 8.116, 5.994], [2.493, 3.1, 6.838], [9.941, 8.096, 0.789], [7.494, 6.682, 10.592], [0.847, 10.164, 4.305], [6.885, 5.478, 8.567], [2.644, 5.106, 2.831], [4.421, 8.232, 4.621], [8.482, 5.417, 6.525], [10.11, 10.462, 10.963], [8.394, 0.835, 0.55], [7.838, 9.458, 11.511], [5.166, 3.512, 7.269], [1.221, 4.112, 4.643], [6.861, 1.37, 9.302], [2.059, 0.045, 2.449], [1.243, 7.168, 8.028], [7.13, 3.57, 5.142], [7.617, 3.557, 10.632], [5.888, 10.189, 5.415], [0.496, 9.415, 1.724], [3.712, 8.18, 8.126], [5.686, 5.958, 3.477], [8.074, 2.97, 2.495], [11.316, 0.483, 1.328], [0.713, 1.343, 5.35], [1.64, 7.354, 2.674], [3.949, 7.057, 1.192], [10.172, 8.326, 3.506], [2.217, 7.286, 10.842], [7.126, 8.052, 4.6], [6.038, 5.344, 0.784], [7.079, 10.43, 7.916], [6.04, 8.322, 2.104], [5.585, 11.374, 0.414], [1.771, 0.263, 7.824], [7.17, 10.764, 2.828], [11.232, 6.006, 3.388], [9.784, 5.319, 9.029], [3.032, 0.192, 5.001], [2.314, 2.496, 9.665], [4.341, 10.506, 3.055], [2.875, 11.468, 10.647], [9.128, 5.16, 1.197], [0.394, 6.21, 0.782], [4.47, 10.692, 7.539], [1.797, 6.597, 5.45], [10.341, 2.721, 0.474], [8.232, 3.233, 7.951], [10.322, 11.091, 3.554], [9.421, 1.765, 9.797], [8.334, 7.876, 7.493], [4.297, 1.446, 8.54], [9.511, 8.15, 9.788], [2.783, 5.032, 8.755], [2.562, 4.43, 0.25], [8.731, 10.038, 5.491], [4.121, 1.605, 2.952], [11.442, 3.248, 7.858], [5.799, 8.016, 6.753], [11.176, 10.724, 6.438], [6.427, 1.216, 6.39], [0.304, 0.958, 10.146], [4.654, 6.529, 9.985], [10.223, 3.329, 5.619]], "Si": [[0.622, 6.96, 6.54], [9.395, 9.013, 11.149], [3.363, 0.275, 3.42], [8.04, 2.459, 9.425]], "Ta": [[11.295, 7.646, 2.092], [1.425, 11.144, 6.077], [9.942, 4.347, 7.232], [0.714, 3.026, 6.052], [2.821, 6.873, 9.142], [8.663, 3.481, 0.841], [5.882, 9.558, 3.608], [3.646, 3.265, 8.439], [10.398, 0.777, 11.285], [6.797, 4.335, 6.754], [10.542, 9.609, 4.934], [8.507, 6.715, 9.024], [7.256, 10.976, 0.902], [5.866, 0.484, 7.899], [2.282, 6.019, 1.083], [7.392, 9.194, 6.562], [5.993, 5.356, 10.349], [4.142, 9.181, 6.573]]}}, "run_times": ["melt and quench on the learned potential PET-MAD-S 1.6 (with VASP's single points, to correct its pressure), 6 runs (99 to 102 atoms): 7,231 to 9,898 s each on 4 vCPUs (AMD EPYC).", "r²SCAN+rVV10 relaxation in VASP, 6 runs (99 to 102 atoms): 1,099 to 3,183 s each on 16 vCPUs (AMD EPYC).", "r²SCAN response to a field in VASP, 4 runs (99 to 102 atoms): 1,517 to 4,054 s each on 16 vCPUs (AMD EPYC, Intel Xeon).", "r²SCAN+rVV10 force constants in VASP, 4 runs (99 to 102 atoms): 1,159 to 2,604 s each on 16 vCPUs (AMD EPYC, Intel Xeon).", "r²SCAN+rVV10 elastic constants in VASP, 6 runs (99 to 102 atoms): 1,693 to 3,395 s each on 16 vCPUs (AMD EPYC).", "HSE06 levels in VASP, 4 runs (99 to 102 atoms): 218 to 445 s each on 16 vCPUs (AMD EPYC).", "r²SCAN optical spectrum in VASP, 4 runs (99 to 102 atoms): 822 to 1,632 s each on 16 vCPUs (AMD EPYC).", "r²SCAN response to a field in VASP (again, by damped steps, as the Born charges had missed their sum rule) (101 atoms): 2,562 s on 16 vCPUs (AMD EPYC)."]}